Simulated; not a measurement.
{"film": "amorphous Ga–Zn oxide (Ga:Zn = 5:1)", "defect": "one H in an oxygen vacancy", "method": "Plane-wave PAW DFT in VASP 6.6.1, with the potentials In_d, Ga_d_GW, Zn, O and H, at 450 eV, in a periodic amorphous cell of about 72 metal atoms, made self-consistent at the one k-point (¼, ¼, ¼). Each run begins with a rough one in PBEsol, which in a charged cell gives a BRMIX warning, as it starts from neutral atoms. Every run is a single point at a structure that r²SCAN relaxed in our DFT code, in a cell that a learned potential had quenched. A defect's structure is a minimum from a search about one site. It needn't be the lowest there, nor its charge the stable one. The cell has one defect for about 100 O, and a uniform background cancels any charge. Its O are matched to the perfect film's by the least movement, which also names any vacant site, and a distance from the defect is from the nearest of that site and its H. r²SCAN and LAK are meta-GGAs, and HSE06 is a screened hybrid. A shift is a core electron's binding energy, as XPS sees it, less its element's mean in the perfect cell. An initial-state shift has no hole, and is that of the depth of r²SCAN's 1s level, for the metals too. A shift with the hole comes from the cost in total energy of taking an electron from one atom's O 1s, In 3d, Ga 2p or Zn 2p shell and out of the cell, while the valence electrons relax, without spin, and the atoms and the other core electrons are held. That cost less the 1s level's depth is set against its mean over eight O, or two atoms of that metal, drawn at random from the perfect cell, and the difference is added to the initial-state shift. A defect's cell is aligned with the perfect one on the levels of the half of the atoms that lie furthest from the defect. The atoms described are any hydroxyl's O, the nearest metal to any H on metal and, where electrons are trapped, the nearby metal or pair of metals whose spheres gain most s electrons in r²SCAN. Beside an H, those must also match the metals that hold the electrons in our DFT code. If that leaves no O or no metal, the most changed one is added, which is that within 4 Å whose 1s level the defect moves most, up or down. In, Ga and Zn count as bonded to O within 2.65, 2.35 and 2.5 Å, and to H within 2.45, 2.2 and 2.25, and H to O within 1.3.", "film's_making": "The film is modelled by 8 cubic, periodic and stoichiometric cells of 174 atoms, with no surface and no hydrogen of their own. A learned potential cooled each from a melt, at 10 K/ps from 1,900 to 700 K, at no pressure. r²SCAN relaxed the cells to zero pressure, though a cube keeps a shear stress of about 1 GPa, and aged them: it put a vacancy (neutral, and +2) or a proton at each O, or a hydride beside each metal atom, relaxed, undid that and relaxed again, and kept any form that was over 0.04 eV lower with no O–O or metal–metal bond. A wider search can still find lower ones. A sputtered or ALD film isn't made so, and its structure may differ.", "known_errors": "An initial-state shift can have the wrong sign beside a defect: in our first 450 or so defects, r²SCAN's hole added 0.4 to 1.0 eV at a hydroxyl, and took 0.3 to 1.0 eV from a metal with trapped electrons, 0.2 ± 0.1 from a hydride's metal and 0.1 ± 0.2 from an O beside a vacancy. Beside a charged defect that was alone, with no free carriers, the shifts would be roughly 0.2 eV higher for each positive charge and lower for each negative one, which can be 100% of them, and that isn't added. The few drawn atoms leave the zero of the shifts with a hole unsure by about 0.04 eV, or 8% of a shift of 0.5 eV. In five defects' cells, a cutoff of 600 eV or four k-points moved r²SCAN's shifts by at most 0.01 eV, or 2% of their mean size. Between gases, such shifts were within about 5% of those of PySCF with all electrons, though each metal had only two or three gases. No larger cell was tried, and no second code has repeated a film.", "lab_check": "Against hydroxyls' measured O 1s shifts in eight crystalline hydroxides and oxyhydroxides, r²SCAN's were 14% (0.16 eV) off on average, mostly too small, which passes our bar of 25%. LAK's and HSE06's were 12% off. In amorphous InGaZnO₄, ZnGa₂O₄ and ZnAl₂O₄, seven separations of O 1s from a metal's line, less the same in that metal's own oxide, were 92% (0.23 eV) off in r²SCAN, which misses that bar, though the sources themselves scatter by 0.1 to 0.3 eV. The shifts of metal–metal bonds in GaSe and InSe had the right sign and were 33% too small, but are too few for a test. No shift at a vacancy or a hydride was checked.", "series": "XPS shifts: single H atoms in oxygen vacancies in amorphous Ga–Zn oxide (Ga:Zn = 5:1)", "cell": {"name": "cell 3, site 145", "atoms_with_no_defect": "Ga60 Zn12 O102", "side_Å": 12.83, "film's_density_g/cm³": 5.2}, "charge": "+1", "hydrogen_is": "H on metal", "metals_about_the_vacant_site_in_the_perfect_film": "Ga3", "atoms_within_4_Å_of_the_defect_or_described_below,_by_their_numbers_in_this_cell,_xyz_in_Å": "the vacant site: 0.20 0.18 -0.06; H 173: 0.00 0.00 0.00; Ga 59: 0.05 -0.91 -1.26; Ga 10: 1.87 1.03 -0.65; O 114: 1.95 -0.59 -1.60; O 164: -2.09 -0.13 1.34; O 109: 1.83 1.64 1.12; O 95: 0.75 2.19 -1.61; O 72: 1.99 -1.01 1.53; O 94: -1.18 -0.42 -2.48; O 121: -1.02 2.51 1.08; Ga 3: -1.32 1.13 2.36; Ga 41: 1.83 0.42 2.53; O 152: 0.04 -2.75 -1.47; Zn 71: -1.69 1.40 -2.45; O 142: -0.93 -2.88 1.35; Ga 36: -0.36 3.43 -0.60; O 76: 0.18 0.76 3.41; Ga 26: -2.17 -1.78 2.16; Zn 63: -3.70 -0.02 0.20; Ga 15: -1.17 -3.59 -0.33; O 138: 3.60 1.67 -0.96; Ga 12: 2.93 -2.19 -1.61; O 135: -1.98 3.12 -1.61", "about_this_form": ["The film doesn't go back once this defect is undone, so its changes include a lasting rearrangement."], "atoms": [{"line": "O 1s of atom 94", "is": "the most changed O within 4 Å", "neighbours_(and_how_many_O_each_metal_has)": "Ga at 1.81 Å (3 O), Zn at 1.89 Å (4 O), Ga at 2.00 Å (5 O)", "from_the_defect_Å": 2.78, "in_the_perfect_film": "Ga at 1.80 Å (4 O), Ga at 1.86 Å (4 O), Zn at 1.99 Å (4 O)", "moved_from_there_Å": 0.77, "initial-state_shift_in_r²SCAN_eV": -0.51, "of_which_the_change_from_the_perfect_film_eV": -0.55, "shift_with_the_hole_eV": {"r²SCAN": -0.58, "LAK": -0.58, "HSE06": -0.62}}, {"line": "Ga 2p of atom 59", "is": "the nearest metal to an H on metal", "neighbours": "O at 1.81, 1.85 and 1.95 Å; H at 1.55 Å; nearest metal Ga at 2.73 Å", "from_the_defect_Å": 1.55, "in_the_perfect_film": "O at 1.80, 1.82, 1.85 and 1.90 Å; nearest metal Ga at 2.72 Å", "moved_from_there_Å": 0.35, "initial-state_shift_in_r²SCAN_eV": 0.03, "of_which_the_change_from_the_perfect_film_eV": -0.2, "shift_with_the_hole_eV": {"r²SCAN": -0.06, "LAK": -0.09, "HSE06": -0.1}}], "other_atoms_within_4_Å": {"columns": "the atom (and its neighbours), its distance from the defect in Å, its initial-state shift in r²SCAN, and the change in that from the perfect film, in eV", "rows": ["Ga 10 (4 O, was 5 O) 1.96 0.55 0.20", "O 114 (Ga3) 2.45 0.42 0.07", "O 164 (Ga2Zn, was Ga2Zn2) 2.49 -0.47 -0.40", "O 109 (Ga3) 2.49 0.39 0.07", "O 95 (Ga3) 2.60 0.47 0.19", "O 72 (Ga2) 2.68 -0.72 -0.12", "O 121 (Ga3) 2.87 -0.20 -0.22", "Ga 3 (4 O) 2.93 0.05 0.07", "Ga 41 (4 O) 3.07 -0.23 0.11", "O 152 (Ga3) 3.12 0.51 -0.43", "Zn 71 (4 O) 3.28 0.55 0.65", "O 142 (Ga2Zn) 3.32 -0.31 -0.21", "Ga 36 (5 O) 3.34 0.21 0.40", "O 76 (Ga3Zn, was Ga3) 3.50 0.46 0.23", "Ga 26 (5 O) 3.54 -0.36 -0.31", "Zn 63 (4 O, was 5 O) 3.71 -0.02 0.10", "Ga 15 (4 O) 3.79 -0.05 -0.46", "O 138 (Ga3) 3.82 0.65 -0.09", "Ga 12 (4 O) 3.94 0.02 -0.11", "O 135 (Ga2Zn2) 3.97 0.57 0.46"]}, "initial-state_shifts_in_r²SCAN_of_the_cell's_101_O": {"mean_change_from_the_perfect_film_of_the_12_within_4_Å_eV": -0.08, "greatest_eV": {"here": 0.85, "at_the_same_sites_in_the_perfect_film": 0.97}, "number_over_+0.8_eV": {"here": 2, "at_the_same_sites_in_the_perfect_film": 2}}, "rough_addition_to_the_shifts_beside_the_defect_if_it_were_alone,_with_no_background_or_free_carriers,_as_a_point_charge_in_the_film's_calculated_static_permittivity_eV": 0.24, "mean_seconds_for_one_hole_on_16_vCPUs,_with_the_last_two_starting_from_r²SCAN's_orbitals": {"the start in PBEsol": 246, "r²SCAN": 270, "LAK": 347, "HSE06": 2524}, "run_times": ["r²SCAN ground state, with core levels and field gradients, in VASP, 2 runs (174 atoms): 633 to 674 s each on 16 vCPUs (AMD EPYC, Intel Xeon).", "single points with a core hole in r²SCAN, then LAK, then HSE06, in VASP, 2 runs (174 atoms): 2,523 to 4,255 s each on 16 vCPUs (AMD EPYC, Intel Xeon).", "LAK ground state, with core levels and field gradients, in VASP (174 atoms): 732 s on 16 vCPUs (AMD EPYC).", "HSE06 ground state, with core levels and field gradients, in VASP (174 atoms): 2,904 s on 16 vCPUs (Intel Xeon)."]}